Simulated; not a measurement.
{"formula": "GdNi4B", "space_group": "P6/mmm", "property": "Bader charges", "method": {"name": "r²SCAN, with Bader's analysis of the density", "program": "our DFT code", "known_error": "In our tests on over 100 crystals, our DFT code's and VASP's mean charges of an element differed by 0.01 e in the median, and by about 0.3 e at most, in perchlorates, where our DFT code's match a calculation with all the electrons."}, "notes": ["Sites are numbered by element in the order of the structure's list, and are given only where an element's atoms differ by 0.05 e or more.", "A Bader charge is not an oxidation state: in a salt it's usually smaller, and in an alloy it also counts how the atoms share the space.", "Our own script averages the atoms' charges, and gives any maximum of the density on a bond between two like atoms of a non-metal or metalloid to those atoms.", "Electrons between the atoms, as in an electride, count as an atom's unless the density has a maximum there.", "The remaining notes are on the crystal's structure and ground state.", "r²SCAN can choose the wrong magnetic order in a metal."], "structure": {"cell": {"a": 4.966, "c": 6.889}, "sites": [["Gd", "1a", 0, 0, 0], ["Gd", "1b", 0, 0, 0.5], ["Ni", "2c", "1/3", "2/3", 0], ["Ni", "6i", 0.5, 0, 0.2922], ["B", "2d", "1/3", "2/3", 0.5]], "relaxed_in": "r²SCAN", "starting_structure": "a calculated one from the Materials Project"}, "values": {"mean_charges_e": {"Gd": 1.53, "Ni": -0.3, "B": -0.33}, "charges_of_unlike_sites_e": {"Ni1": -0.34, "Ni2": -0.29}, "mean_basin_volumes_Å3": {"Gd": 15.7, "Ni": 12.5, "B": 7.7}}, "ground_state": {"method": "r²SCAN", "program": "our DFT code", "energy_above_hull_meV_per_atom": 0, "magnetic_order": "ferromagnetic"}, "run_times": {"this_property": ["Our DFT code, r²SCAN single point with Bader charges (12 atoms, 800 k-points, spin-polarised): 41 s on 16 vCPUs (AMD EPYC)."]}}